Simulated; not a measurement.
{"material": "ZrO2 with Dy on 18.8% of the cation sites and compensating vacancies on 4.69% of the O sites, stress-free", "series": ["ZrO2 with 6 X on cation sites and 3 anion vacancies, in a cell of 32 formula units, stress-free: the element X changes", "Fluorite oxides with 6 Dy on cation sites and 3 anion vacancies, in a cell of 32 formula units, stress-free: the host changes", "ZrO2 with 2n Dy on cation sites and n anion vacancies, in a cell of 32 formula units, stress-free: the number n changes"], "method": "Plane-wave PAW DFT in our DFT code, with static nuclei, in a neutral periodic cell of 32 formula units, Zr26Dy6O61. Structures were searched with the learned potential PET-MAD, which also proposed the steps, and relaxed on r²SCAN+rVV10's forces at the k-point (¼, ¼, ¼). Values in r²SCAN, PBEsol and LDA are each relaxed again in that functional, on its own lattice, and HSE06's are single points on the r²SCAN+rVV10 structures. Energies, gaps and charges are taken on four k-points that include Γ, after a search for lower electronic states, which also tries spin in the main method, and in the others if the gap is narrow. A gap is between the last filled and the first empty level there, a defect's included. The smooth cutoff is centred at 570 eV, or 510 eV in HSE06. The cell's edges are free and its angles held, but for the monoclinic phase's own. The polar phase's long axis is a, its polar and spacer layers alternate along b, and its polar axis is c. Space groups are those of the pure oxides. Each phase was tested for a plateau by relaxing its atoms further, towards 0.001 eV/Å, and then its cell if they moved, and any fall of over 0.5 meV per formula unit was kept. The cations are in one fixed quasi-random arrangement. The 4f shell of Dy is held in the core. Coordinations are Hoppe's effective ones, with their weighted bond lengths. PET-MAD tried each compensating vacancy or guest anion on each site in turn, separately in each stress-free phase. With several such vacancies that reaches only a few of their arrangements, so a phase's lowest one may lie several to tens of meV per formula unit under the one that is given. The search for the tetragonal phase leans against forms in which Hf and Zr lose their eighth bond, and of two searches for a sevenfold phase, one that keeps it whole is preferred to one that half collapses. Two cells' levels are lined up by the mean electrostatic potential at their O atoms. There is no vibrational, surface or interface energy.", "known_errors": ["The checks against measurements give mean differences, for r²SCAN+rVV10 unless another method is named. Our marks were set beforehand. A value's is in brackets, and changes between compositions or stresses have to be within 50% of their size, with 80% going the right way.", "The polar phase's lattice constants, against measured ones of HfO2 with Ce, Y or Zr and of ZrO2: 0.6% off on 16 values (mark 1%). This met our marks.", "The HSE06 gap, against a film of Hf0.5Zr0.5O2: 6% too high on 1 value (mark 10%). This met our marks.", "The tetragonal phase's energy over the monoclinic's at 0 K, against the heats of that change in hot HfO2 and ZrO2: 28% too high on 2 values (mark 30%); the change is 98% off. This missed our marks.", "Whether the dopants with which one lab found a high remanent polarisation (Y, La, Sr, Ba, Nd, Sm and Er) favour polar over monoclinic HfO2, at 6.25%, more than those with a low one (Al, Ga, In, Mg, Co and Ni): 42 of 42 pairs go the right way. This met our marks. The order within either group wasn't tested.", "Which way HfO2's phases move with more Y, Sr, Ba, Mg or Ce, against experiment: 5 of 6 go the right way. This met our marks. The wrong one is Mg's.", "Other dopants weren't checked, nor the effects of vacancies or strain.", "VASP's r²SCAN+rVV10 differs by 6% on 23 energies (of 36 meV per formula unit on average).", "In undoped crystals, on 33 energies (of 47 meV per formula unit on average), the differences from the RPA are 6% for r²SCAN+rVV10, 33% for r²SCAN, 13% for PBEsol, 35% for LDA and 50% for HSE06.", "A doped cell's stress-free phases are searched twice, the second time harder. So a lower form may remain.", "Another quasi-random arrangement of the dopants changed 84 energies between phases by 24% on average, and 28 meV per formula unit at most."], "doubts": ["Some of these results are doubtful; see the notes after them."], "energy_over_the_polar_phase_meV_per_formula_unit": {"monoclinic (P2₁/c)": {"r²SCAN+rVV10": -6.9, "r²SCAN": -23.5, "PBEsol": -21.6, "HSE06": -35.7, "methods_agree_on_the_sign": "yes among these, but the polar phase isn't kept in LDA"}, "antipolar orthorhombic (Pbca)": {"r²SCAN+rVV10": -11.7, "r²SCAN": -9.9, "PBEsol": -9.1, "HSE06": -8.9, "methods_agree_on_the_sign": "yes among these, but the polar phase isn't kept in LDA"}, "tetragonal (P4₂/nmc)": {"r²SCAN+rVV10": -74.1, "r²SCAN": -66.3, "PBEsol": -68.9, "HSE06": -64.7, "methods_agree_on_the_sign": "yes among these, but the polar phase isn't kept in LDA"}}, "lowest_of_these": {"r²SCAN+rVV10": "tetragonal", "r²SCAN": "tetragonal", "PBEsol": "tetragonal", "HSE06": "tetragonal"}, "r²SCAN+rVV10_over_the_polar_phase_in_two_other_quasi_random_arrangements_searched_once_meV_per_formula_unit": ["no polar phase was found", "no polar phase was found"], "changes": {"from": "ZrO2, stress-free", "the monoclinic (P2₁/c) phase's energy over the polar phase's, in meV per formula unit": {"r²SCAN+rVV10": 27.3, "r²SCAN": 26.9, "PBEsol": 31.1, "HSE06": 27.0, "methods_agree_on_the_sign": "yes among these, but the polar phase isn't kept in LDA"}, "the antipolar orthorhombic (Pbca) phase's energy over the polar phase's, in meV per formula unit": {"r²SCAN+rVV10": 2.1, "r²SCAN": 0.1, "PBEsol": 2.1, "HSE06": -1.5, "methods_agree_on_the_sign": "too close to tell among these, but the polar phase isn't kept in LDA"}, "the tetragonal (P4₂/nmc) phase's energy over the polar phase's, in meV per formula unit": {"r²SCAN+rVV10": -100.9, "r²SCAN": -96.7, "PBEsol": -94.9, "HSE06": -96.4, "methods_agree_on_the_sign": "yes among these, but the polar phase isn't kept in LDA"}, "the polar phase's gap, in eV": {"r²SCAN+rVV10": -0.5, "r²SCAN": -0.47, "PBEsol": -0.39, "HSE06": -0.51, "methods_agree_on_the_sign": "yes among these, but the polar phase isn't kept in LDA"}, "the polar phase's last filled and first empty levels, in eV": {"HSE06": [0.02, -0.49]}}, "phases": {"polar orthorhombic (Pca2₁)": {"search": "PET-MAD relaxed 523 starts, of which 45 kept this phase, and r²SCAN+rVV10 refined 3.", "r²SCAN+rVV10": {"a_b_c_A": [5.245, 5.134, 5.167], "volume_per_cation_site_A3": 34.78, "by_element": {"Dy": {"coordination": 6.5, "bond_A": 2.288, "bader_charge_e": 2.19}, "Zr": {"coordination": 6.5, "bond_A": 2.143, "bader_charge_e": 2.68}, "O": {"coordination": 3.4, "bond_A": 2.162, "bader_charge_e": -1.36}}, "mean_anion_shifts_from_fluorite_A": {"tetragonal_along_a": 0.274, "polar_along_c": 0.182, "antipolar_along_c": 0.173}, "rms_shift_from_the_pure_phase_A": 0.28}, "r²SCAN": {"a_b_c_A": [5.264, 5.144, 5.18]}, "PBEsol": {"a_b_c_A": [5.231, 5.12, 5.155]}, "gap_eV": {"r²SCAN+rVV10": 3.9, "r²SCAN": 3.93, "PBEsol": 3.48, "HSE06": 5.01}, "lowest_sites_found": [{"what": "anion vacancy", "bonded_sites": ["Dy", "Dy", "Zr"], "nearest_dopant_A": 2.1, "nearest_vacancy_A": 2.9}, {"what": "anion vacancy", "bonded_sites": ["Dy", "Dy", "Zr"], "nearest_dopant_A": 2.1, "nearest_vacancy_A": 2.9}, {"what": "anion vacancy", "bonded_sites": ["Zr", "Zr", "Zr"], "nearest_dopant_A": 4.3, "nearest_vacancy_A": 5.2}]}, "monoclinic (P2₁/c)": {"search": "PET-MAD relaxed 307 starts, of which 193 kept this phase, and r²SCAN+rVV10 refined 18.", "r²SCAN+rVV10": {"a_b_c_A": [5.343, 5.207, 5.24], "angles_deg": [90.0, 90.0, 98.4], "volume_per_cation_site_A3": 36.05, "by_element": {"Dy": {"coordination": 6.6, "bond_A": 2.291, "bader_charge_e": 2.2}, "Zr": {"coordination": 6.4, "bond_A": 2.132, "bader_charge_e": 2.67}, "O": {"coordination": 3.3, "bond_A": 2.153, "bader_charge_e": -1.35}}}, "r²SCAN": {"a_b_c_A": [5.366, 5.224, 5.25], "angles_deg": [90.0, 90.0, 98.6]}, "PBEsol": {"a_b_c_A": [5.336, 5.201, 5.23], "angles_deg": [90.0, 90.0, 98.8]}, "LDA": {"a_b_c_A": [5.285, 5.159, 5.19], "angles_deg": [90.0, 90.0, 98.7]}, "gap_eV": {"r²SCAN+rVV10": 4.05, "r²SCAN": 4.08, "PBEsol": 3.6, "LDA": 3.56, "HSE06": 5.16}, "last_filled_and_first_empty_levels'_shifts_from_the_polar_phase_eV": {"HSE06": [-0.08, 0.06]}, "lowest_sites_found": [{"what": "anion vacancy", "bonded_sites": ["Dy", "Dy", "Zr"], "nearest_dopant_A": 2.1, "nearest_vacancy_A": 5.6}, {"what": "anion vacancy", "bonded_sites": ["Zr", "Zr", "Zr"], "nearest_dopant_A": 3.8, "nearest_vacancy_A": 5.2}, {"what": "anion vacancy", "bonded_sites": ["Zr", "Zr", "Zr"], "nearest_dopant_A": 3.6, "nearest_vacancy_A": 5.2}]}, "antipolar orthorhombic (Pbca)": {"search": "PET-MAD relaxed 395 starts, of which 202 kept this phase, and r²SCAN+rVV10 refined 11.", "r²SCAN+rVV10": {"a_b_c_A": [5.26, 5.103, 5.162], "volume_per_cation_site_A3": 34.64, "by_element": {"Dy": {"coordination": 6.8, "bond_A": 2.31, "bader_charge_e": 2.2}, "Zr": {"coordination": 6.6, "bond_A": 2.143, "bader_charge_e": 2.68}, "O": {"coordination": 3.4, "bond_A": 2.164, "bader_charge_e": -1.36}}}, "r²SCAN": {"a_b_c_A": [5.274, 5.115, 5.177]}, "PBEsol": {"a_b_c_A": [5.246, 5.092, 5.149]}, "gap_eV": {"r²SCAN+rVV10": 3.88, "r²SCAN": 3.94, "PBEsol": 3.46, "HSE06": 4.98}, "last_filled_and_first_empty_levels'_shifts_from_the_polar_phase_eV": {"HSE06": [-0.01, -0.04]}, "lowest_sites_found": [{"what": "anion vacancy", "bonded_sites": ["Dy", "Dy", "Zr"], "nearest_dopant_A": 2.0, "nearest_vacancy_A": 5.3}, {"what": "anion vacancy", "bonded_sites": ["Zr", "Zr", "Zr"], "nearest_dopant_A": 3.7, "nearest_vacancy_A": 4.8}, {"what": "anion vacancy", "bonded_sites": ["Dy", "Zr", "Zr"], "nearest_dopant_A": 2.0, "nearest_vacancy_A": 4.8}]}, "tetragonal (P4₂/nmc)": {"search": "PET-MAD relaxed 211 starts, of which 211 kept this phase, and r²SCAN+rVV10 refined 18.", "r²SCAN+rVV10": {"a_b_c_A": [5.151, 5.144, 5.149], "volume_per_cation_site_A3": 34.11, "by_element": {"Dy": {"coordination": 7.8, "bond_A": 2.332, "bader_charge_e": 2.21}, "Zr": {"coordination": 6.8, "bond_A": 2.157, "bader_charge_e": 2.69}, "O": {"coordination": 3.6, "bond_A": 2.182, "bader_charge_e": -1.36}}, "rms_shift_from_the_pure_phase_A": 0.24, "share_of_Hf_and_Zr_with_eight_bonds_of_those_that_vacancies_allow": 0.8}, "r²SCAN": {"a_b_c_A": [5.169, 5.162, 5.166]}, "PBEsol": {"a_b_c_A": [5.136, 5.129, 5.134]}, "LDA": {"a_b_c_A": [5.089, 5.085, 5.09]}, "gap_eV": {"r²SCAN+rVV10": 4.27, "r²SCAN": 4.28, "PBEsol": 3.77, "LDA": 3.74, "HSE06": 5.41}, "last_filled_and_first_empty_levels'_shifts_from_the_polar_phase_eV": {"HSE06": [0.04, 0.43]}, "note": "It's nearer to the cubic phase than to the tetragonal one, and that shift is from the cubic one.", "lowest_sites_found": [{"what": "anion vacancy", "bonded_sites": ["Zr", "Zr", "Zr", "Zr"], "nearest_dopant_A": 4.3, "nearest_vacancy_A": 5.8}, {"what": "anion vacancy", "bonded_sites": ["Zr", "Zr", "Zr", "Zr"], "nearest_dopant_A": 4.3, "nearest_vacancy_A": 5.8}, {"what": "anion vacancy", "bonded_sites": ["Zr", "Zr", "Zr", "Zr"], "nearest_dopant_A": 4.3, "nearest_vacancy_A": 5.8}]}, "non-polar orthorhombic (Pbcn)": {"search": "PET-MAD relaxed 507 starts, of which 0 kept this phase, and r²SCAN+rVV10 refined 2.", "not_found": "In r²SCAN+rVV10 it relaxed to a structure nearer to the cubic phase. It ended 0.40 Å rms from the pure cubic phase, with 8 atoms over 0.7 Å from its sites, and 21% of the way to the polar phase. That end lies at -62.8 meV per formula unit from the polar phase."}}, "r²SCAN+rVV10_structure_of_the_polar_phase": {"cell_A": [[10.49, 0.0, 0.0], [0.0, 10.267, 0.0], [0.0, 0.0, 10.333]], "fractional_positions": {"Dy": "0.0123 0.9958 0.0023; 0.2344 0.5298 0.2455; 0.5171 0.2290 0.2607; 0.5068 0.5133 0.5178; 0.5065 0.7557 0.7549; 0.7296 0.5083 0.2547", "Zr": "0.0074 0.0057 0.4881; 0.9842 0.2505 0.2452; 0.9812 0.2389 0.7450; 0.0176 0.5074 0.9937; 0.0174 0.5122 0.4934; 0.9782 0.7437 0.2418; 0.9924 0.7420 0.7485; 0.2403 0.0111 0.2553; 0.2305 0.0046 0.7440; 0.2553 0.2292 0.9857; 0.2361 0.2491 0.5156; 0.2431 0.5134 0.7440; 0.2675 0.7426 0.9926; 0.2664 0.7514 0.5012; 0.5104 0.0080 0.0066; 0.4862 0.0107 0.5168; 0.4873 0.2438 0.7596; 0.5108 0.5094 0.0000; 0.4870 0.7486 0.2438; 0.7559 0.0056 0.2408; 0.7362 0.0050 0.7426; 0.7695 0.2386 0.9968; 0.7601 0.2347 0.4991; 0.7409 0.4953 0.7597; 0.7650 0.7320 0.9897; 0.7665 0.7347 0.5145", "O": "0.1444 0.1483 0.1312; 0.1038 0.1475 0.3792; 0.1220 0.1323 0.6249; 0.1182 0.1435 0.8681; 0.0802 0.4019 0.1578; 0.1842 0.4079 0.4155; 0.0847 0.3884 0.6549; 0.1822 0.4015 0.9148; 0.1235 0.6598 0.1137; 0.1117 0.6566 0.3745; 0.1395 0.6365 0.6193; 0.1190 0.6330 0.8673; 0.0741 0.9117 0.1963; 0.1762 0.9160 0.4259; 0.0806 0.8926 0.6528; 0.1765 0.8902 0.8967; 0.3857 0.1226 0.1240; 0.3583 0.1532 0.3876; 0.3716 0.1292 0.6346; 0.3614 0.1002 0.8754; 0.3429 0.3723 0.6366; 0.4211 0.3400 0.9268; 0.3833 0.6230 0.1181; 0.3686 0.6306 0.3793; 0.3765 0.6330 0.6323; 0.3679 0.6040 0.8768; 0.3207 0.8583 0.1600; 0.4191 0.8780 0.3929; 0.3498 0.8828 0.6425; 0.4257 0.8507 0.9295; 0.6488 0.1341 0.1229; 0.6262 0.0824 0.3875; 0.6251 0.1430 0.6322; 0.6111 0.1344 0.8785; 0.5200 0.4205 0.1799; 0.6348 0.3610 0.4133; 0.5762 0.4014 0.6974; 0.6767 0.3984 0.9362; 0.6291 0.6487 0.1223; 0.6199 0.6744 0.3840; 0.6503 0.6236 0.6315; 0.6257 0.6284 0.8794; 0.5823 0.9077 0.1723; 0.6112 0.8885 0.6062; 0.6670 0.8896 0.8914; 0.8886 0.1130 0.1281; 0.8635 0.1224 0.3696; 0.8800 0.1022 0.6180; 0.8605 0.1075 0.8659; 0.8205 0.3401 0.1637; 0.9155 0.3592 0.4142; 0.8227 0.3395 0.6635; 0.9290 0.3447 0.9100; 0.8852 0.6091 0.1204; 0.8712 0.6192 0.3812; 0.8930 0.6064 0.6255; 0.8707 0.5979 0.8740; 0.8299 0.8516 0.1453; 0.8786 0.8730 0.3983; 0.8359 0.8454 0.6681; 0.9225 0.8309 0.9087"}}, "notes_on_the_results": {"doubts": ["The cell that is listed as the polar phase is strongly distorted, and lies 36% of the way to the tetragonal phase. The other energies count from it.", "Of two searches for the stress-free polar phase, before any neutral vacancy was added, the less distorted cell was kept, which lay 36% of the way to another phase or variant. The other, at 42%, was 10 meV per formula unit lower in r²SCAN+rVV10.", "In LDA, the polar phase relaxed to a structure nearer to the tetragonal phase. It ended 0.22 Å rms from the pure tetragonal phase, with 1 atom over 0.7 Å from its sites, and 13% of the way to the polar phase.", "The cell that is listed as the antipolar phase is strongly distorted, and lies 26% of the way to the cubic phase.", "Of two searches for the stress-free antipolar phase, before any neutral vacancy was added, the less distorted cell was kept, which lay 26% of the way to another phase or variant. The other, at 37%, was 18 meV per formula unit lower in r²SCAN+rVV10.", "In LDA, the antipolar phase relaxed to a structure nearer to the cubic phase. It ended 0.21 Å rms from the pure cubic phase, with 0 atoms over 0.7 Å from its sites, and 11% of the way to the polar phase.", "Of the Hf and Zr that could have eight bonds in the tetragonal cell, fewer keep them in r²SCAN (43%) than in r²SCAN+rVV10 (80%). So that cell has distorted there, and part of the difference between the functionals is one of structure."]}, "run_times": ["one phase's search with PET-MAD, and its r²SCAN+rVV10 relaxations in our DFT code, 20 runs (93 atoms): 650 to 8,090 s each on 8 vCPUs (AMD EPYC).", "tighter r²SCAN+rVV10 relaxations of the phases in our DFT code, 10 runs (93 atoms): 47 to 247 s each on 8 vCPUs (AMD EPYC, Intel Xeon).", "r²SCAN+rVV10 single points in our DFT code, with a search for lower electronic states and Bader charges (93 atoms): 563 s on 16 vCPUs (AMD EPYC).", "the phases, bands and saddle relaxed again in r²SCAN, in our DFT code, with steps from PET-MAD (93 atoms): 266 s on 8 vCPUs (AMD EPYC).", "tighter r²SCAN relaxations of the phases in our DFT code (93 atoms): 178 s on 8 vCPUs (AMD EPYC).", "r²SCAN single points in our DFT code, with a search for lower electronic states (93 atoms): 234 s on 16 vCPUs (AMD EPYC).", "the phases, bands and saddle relaxed again in PBEsol, in our DFT code, with steps from PET-MAD (93 atoms): 189 s on 8 vCPUs (AMD EPYC).", "tighter PBEsol relaxations of the phases in our DFT code (93 atoms): 152 s on 8 vCPUs (Intel Xeon).", "PBEsol single points in our DFT code, with a search for lower electronic states (93 atoms): 94 s on 16 vCPUs (AMD EPYC).", "the phases, bands and saddle relaxed again in LDA, in our DFT code, with steps from PET-MAD (93 atoms): 588 s on 8 vCPUs (AMD EPYC).", "tighter LDA relaxations of the phases in our DFT code (93 atoms): 67 s on 8 vCPUs (AMD EPYC).", "LDA single points in our DFT code, with a search for lower electronic states (93 atoms): 64 s on 16 vCPUs (AMD EPYC).", "HSE06 single points in our DFT code, with a search for lower electronic states (93 atoms): 52 s on one H200."]}